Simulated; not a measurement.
{"formula": "Na2Mg(CO3)2", "space_group": "R-3", "property": "the elastic constants, and the bulk, shear and Young's moduli", "method": {"name": "small strains, starting from the crystal as relaxed in r²SCAN+rVV10", "program": "our DFT code", "run_in": "r²SCAN+rVV10", "as_run": ["Our DFT code strained the relaxed crystal, in r²SCAN+rVV10."], "by_quantity": ["bulk modulus: r²SCAN+rVV10, Hill's mean"], "in_general": "The cell is strained slightly along each independent direction, its atoms are relaxed, and the elastic constants are read from the stresses, in the ground state's own method and magnetic order. The moduli are Hill's means for a dense polycrystal at 0 K. They say how a perfect crystal gives at first, and nothing of when it yields or breaks. Our DFT code, VASP or ABINIT gives the forces and stresses, and our own scripts fit the constants to them. Outside our DFT code they also relax the atoms, and they correct VASP's stress for its cutoff."}, "notes": ["Our DFT code strained the relaxed crystal, in r²SCAN+rVV10."], "caution": "Some of these results are doubtful; see the notes after them.", "values": {"bulk_modulus_in_GPa": 81, "shear_modulus_in_GPa": 43, "Young's_modulus_in_GPa": 110}, "structure": {"cell": {"a": 4.913, "c": 16.115}, "sites": [["Na", "6c", 0, 0, 0.1971], ["Mg", "3a", 0, 0, 0], ["C", "6c", 0, 0, 0.4098], ["O", "18f", 0.0429, 0.449, 0.2555]], "relaxed_in": "r²SCAN+rVV10", "starting_structure": "a measured one from the Crystallography Open Database"}, "notes_on_the_results": {"notes": ["Elastic constants in GPa (atoms relaxed under strains of about 1%, x along a and y in the plane of a and b): C₁₁ = 193, C₁₂ = 51.8, C₁₃ = 38.8, C₃₃ = 113, C₄₄ = 27.0, C₁₄ = −13.6, C₁₅ = 6.6.", "A polycrystal, by Hill's mean: bulk modulus 81.2 GPa, shear modulus 43.1 GPa, Young's modulus 110 GPa, Poisson's ratio 0.27. The crystal is so anisotropic that the mean is only a rough guide, since Reuss's and Voigt's bounds put the shear modulus between 36.6 and 49.6 GPa."]}, "run_times": {"this_calculation": ["Our DFT code, r²SCAN+rVV10 relaxation in a fixed cell for the elastic constants, 5 runs (11 atoms, 196 k-points): from 7 s (1 step) to 24 s (6 steps) on 4 vCPUs (Intel Xeon), summing to 94 s."]}}